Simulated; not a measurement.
{"formula": "SiO2", "space_group": "R-3", "property": "dielectric response", "method": {"name": "r²SCAN perturbation theory, at 0 K", "program": "dft", "known_error": "In our tests against measurements, in r²SCAN, electronic permittivities of main-group and closed-shell compounds were typically 4% too high (65 crystals), and static ones under 20 were 4% off (85, mostly measured at room temperature)."}, "notes": ["The indices and the reflectance, at normal incidence, hold well below the gap and above the vibrations, and the polarisability is by Clausius and Mossotti's relation. A single permittivity is a mean over directions, and the single index and the reflectance follow from the mean electronic permittivity. The principal indices are listed lowest first, and the birefringence is their spread.", "Tensors have x along a and y in the plane of a and b, and a Born tensor is that of the atom at its site's listed position, with a row for each direction of the field. An element's sites are numbered in the structure's order.", "The listed frequencies are harmonic, at Γ and transverse, with each degenerate set given once. Stability away from Γ wasn't calculated.", "The remaining notes are on the crystal's structure and ground state.", "The gap in r²SCAN is typically 20 to 30% too narrow, by our tests."], "caution": "The crystal's structure or ground state is in some doubt; see the notes after the results.", "structure": {"cell": {"a": 12.51, "c": 7.118}, "sites": [["Si", "18f", 0.0186, 0.2512, 0.036], ["O", "18f", 0.022, 0.7268, 0.7597], ["O", "18f", 0.0946, 0.8673, 0.0637]], "relaxed_in": "r²SCAN", "starting_structure": "a calculated one from the Materials Project"}, "values": {"static_permittivity": 3.25, "electronic_permittivity": 1.93, "ionic_permittivity": 1.32, "refractive_index": 1.39, "principal_refractive_indices": [1.382, 1.392, 1.392], "birefringence": 0.01, "reflectance_below_the_gap": 0.026, "electronic_polarisability_Å3_per_formula_unit": 3.03, "static_permittivity_tensor": [[3.33, 0, 0], [0, 3.33, 0], [0, 0, 3.08]], "electronic_permittivity_tensor": [[1.94, 0, 0], [0, 1.94, 0], [0, 0, 1.91]], "born_charges_e": [{"site": "Si", "mean": 3.27, "tensor": [[3.51, 0.19, -0.25], [0.18, 3.13, 0.14], [-0.33, -0.42, 3.16]]}, {"site": "O1", "mean": -1.63, "tensor": [[-1.67, 0.18, 0.8], [0.22, -1.14, -0.41], [0.89, -0.37, -2.1]]}, {"site": "O2", "mean": -1.63, "tensor": [[-1.55, -0.84, -0.1], [-0.88, -2.29, -0.27], [-0.01, -0.15, -1.06]]}], "infrared_active_frequencies_cm-1": [131, 242, 272, 296, 362, 367, 440, 449, 589, 616, 791, 805, 1084, 1101, 1195, 1208], "permittivity_that_each_adds": [0.01, 0.02, 0.02, 0.0, 0.06, 0.0, 0.48, 0.16, 0.02, 0.02, 0.02, 0.03, 0.33, 0.14, 0.0, 0.0], "other_optical_frequencies_cm-1": [59, 83, 113, 196, 264, 339, 356, 365, 424, 470, 472, 693, 798, 818, 1076, 1092, 1103, 1193], "highest_polar_longitudinal_frequency_cm-1": 1236}, "measured": ["Measured on SiO2 (amorphous): electronic permittivity 2.15 (high-frequency dielectric constant).", "Measured on SiO2 (α-quartz, P3121): electronic permittivity 2.4.", "Measured on SiO2 (rutile (stishovite), P42/mnm): highest zone-centre phonon 967 cm⁻¹ (Raman scattering).", "Measured on SiO2 (P42/mnm): highest zone-centre phonon 966.2 cm⁻¹ (Raman).", "Measured on SiO2 (amorphous): refractive index 1.46 (glass).", "Measured on SiO2 (amorphous, fused silica): refractive index 1.45 (visible).", "Measured on SiO2 (amorphous, fused quartz): refractive index 1.46 (visible).", "Measured on SiO2 (phase not stated): size of the birefringence 0.009.", "Measured on SiO2 (quartz, P3121): size of the birefringence 0.009 (amethyst quartz).", "Measured on SiO2 (phase not stated): static permittivity 4 (298 K).", "Measured on SiO2 (amorphous, fused quartz): static permittivity 3.9 (at 1 MHz).", "Measured on SiO2 (amorphous): static permittivity 3.9 (298 K)."], "ground_state": {"method": "r²SCAN", "program": "dft", "energy_above_hull_meV_per_atom": 16, "magnetic_order": "none"}, "notes_on_the_results": {"notes": ["Of the 1.32 that the ions add to the mean permittivity, 0.48 comes from the vibration at 440 cm⁻¹ (kinetic energy 65% O and 35% Si), 0.33 from that at 1084 cm⁻¹ (76% O and 24% Si) and 0.16 from that at 449 cm⁻¹ (56% O and 44% Si). The polar vibrations' mean frequency, weighted by what each adds and taken over inverse squares, is 542 cm⁻¹. That leaves out those under 362 cm⁻¹, which together add only 0.05.", "The lowest optical vibration's kinetic energy is 73% O and 27% Si, and the highest one's 81% O and 19% Si.", "The structure's symmetry forbids piezoelectricity.", "The remaining notes are on the crystal's structure and ground state.", "The crystal lies 16 meV per atom above another structure of this formula, a measured one (COD 9005017) in space group P3_221."]}, "run_times": {"this_property": ["r²SCAN DFPT Γ-point phonons, permittivity and Born charges with their ground state (18 atoms, 28 k-points, further k-points of its own for the field's response): 46 s on 16 vCPUs (AMD EPYC)."]}}